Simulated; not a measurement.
{"formula": "ZrFeSb", "space_group": "P6_3mc", "property": "magnetic ground state among collinear orders", "method": {"name": "r²SCAN", "program": "dft", "known_error": "On metals of V to Ni other than oxides and halides in our tests, it told rightly whether a magnet has a net moment or is an antiferromagnet in 82 of 96, made strong magnets' net moments 14% too large on average, and gave moments to 13 of 22 that have no magnetic order. Its competing phases and elements may have used any of our builds. Put on one zero, their energies agreed within 0.13 meV per atom in nine of ten, but about one magnetic run in fifty ended in another state."}, "notes": ["The moments are spins alone, and a site's is that within a sphere whose radius is about 0.4 of its atom's shortest bond.", "The values with spin–orbit coupling rest on a further run, with no atom moved and the spins started along c. All the others leave it out.", "r²SCAN puts the magnetic metals Cr, Fe and Co too low in energy beside many of their compounds, so one that has been made can seem unstable, most of all where that element is among its competing phases.", "Plain r²SCAN's moments in the antiferromagnetic metals that we tested were about right where the measured ones are large, but 1 to 2 μB too high where those are about 2 μB or less. Plain r²SCAN also gives moments, small or large, to many metals that have no magnetic order."], "caution": "Some of these results are doubtful; see the notes after them.", "structure": {"cell": {"a": 4.383, "c": 6.817}, "sites": [["Zr", "2a", 0, 0, 0], ["Fe", "2b", "1/3", "2/3", 0.147], ["Sb", "2b", "1/3", "2/3", 0.7513]], "relaxed_in": "r²SCAN", "starting_structure": "a calculated one from the Open Quantum Materials Database"}, "values": {"magnetic_order": "antiferromagnetic", "kind_of_order_is_decided_in_this_method": true, "net_moment_μB_per_formula_unit": 0.0, "site_moments_μB": {"Zr": [0.06, -0.06], "Fe": [2.18, -2.18]}, "with_spin_orbit": {"sizes_of_spin_moments_μB": {"Fe": 2.19}}, "without_it_on_the_same_k_points": {"sizes_of_spin_moments_μB": {"Fe": 2.19}}, "list_of_orders": [{"order": "the ground state's order (spins opposed in 1/3 of the Fe–Fe pairs at 4.21 Å and all at 6.10 Å)", "energy_meV_per_magnetic_atom": -41}, {"order": "spins opposed in 1/3 of the Fe–Fe pairs at 4.21 Å and 2/3 at 6.10 Å", "energy_meV_per_magnetic_atom": -36}, {"order": "spins opposed in 2/3 of the Fe–Fe pairs at 4.21 Å and none at 6.10 Å", "energy_meV_per_magnetic_atom": -31}, {"order": "spins opposed in 2/3 of the Fe–Fe pairs at 4.21 Å and 1/3 at 6.10 Å", "energy_meV_per_magnetic_atom": -31}, {"order": "parallel spins", "energy_meV_per_magnetic_atom": 0}, {"order": "spins opposed in all of the Fe–Fe pairs at 4.21 Å and all at 6.10 Å", "energy_meV_per_magnetic_atom": 91}]}, "ground_state": {"method": "r²SCAN", "program": "dft", "energy_above_hull_meV_per_atom": 140}, "notes_on_the_results": {"notes": ["By their coarse meshes of k-points, the list's energies can be several meV off.", "Another structure of this formula, one built by analogy with a form of ZrNiSb, in space group Pnma, lies 25 meV per atom below the crystal.", "Spins are opposed in 1/3 of the Fe–Fe pairs at 4.25 Å and in 2/3 at 4.38 Å. The spins form (100) layers 1.3 to 2.5 Å apart, two up and two down.", "This is the lowest state found from 15 collinear starts. The list's distances and energies, per Fe, are from rougher runs with fewer k-points, on the structure relaxed from parallel spins. With the two compared states relaxed and with the full k-points, this state lies 49 meV per Fe below parallel spins. The list leaves out further states, from −29 up.", "By our own fit to the orders' energies, the couplings compete. So a non-collinear order, which this search leaves out, may be lower.", "In its magnetic order, a distortion strains the crystal by up to 0.6% and shifts atoms by up to 0.02 Å, which is averaged out in the structure that is given."]}}